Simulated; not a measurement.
{"formula": "Fe5Si", "space_group": "C2/m", "property": "electric field gradients and quadrupole couplings", "method": {"name": "r²SCAN", "program": "dft", "known_error": "In our tests on 74 crystals, none a known magnet or with a U, 83 quadrupole couplings lay typically 10% from the measured ones, but small ones can be far off, and in four salts with nearly degenerate d orbitals Fe's Mössbauer splittings were mostly 1.6 to 3 times too large."}, "notes": ["The gradients are for atoms at rest. Vzz is the tensor's principal value of largest size. A site's number counts its element's sites in the structure's order.", "The gradients are those of the magnetic state, whose order, uneven filling of the orbitals or slight distortion can give a site a gradient or an asymmetry that the structure's symmetry forbids. Where it makes a site's atoms differ, the largest is given.", "The remaining notes are on the crystal's structure and ground state.", "r²SCAN puts the magnetic metals Cr, Fe and Co too low in energy beside many of their compounds, so one that has been made can seem unstable, most of all where that element is among its competing phases.", "r²SCAN can give a metal moments that are too large, or that the real one lacks, and can choose the wrong order."], "caution": "Some of these results are doubtful; see the notes after them.", "values": {"sites": {"Fe1": {"Vzz_1e21_V_per_m2": 3.28, "asymmetry": 0.01, "Vzz_axis": "at 60° to its shortest bond (to Fe)"}, "Fe2": {"Vzz_1e21_V_per_m2": -4.09, "asymmetry": 0.09, "Vzz_axis": "at 38° to its shortest bond (to Fe)"}, "Fe3": {"Vzz_1e21_V_per_m2": -2.41, "asymmetry": 0.94, "Vzz_axis": "at 79° to its shortest bond (to Fe)"}, "Si": {"Vzz_1e21_V_per_m2": 1.66, "asymmetry": 0.4}}}, "structure": {"cell": {"a": 8.643, "b": 2.947, "c": 5.729, "beta": 108.48}, "sites": [["Fe", "2a", 0, 0, 0], ["Fe", "4i", 0.3354, 0, 0.1687], ["Fe", "4i", 0.3284, 0, 0.6662], ["Si", "2c", 0, 0, 0.5]], "relaxed_in": "r²SCAN", "starting_structure": "a calculated one from the Alexandria database"}, "ground_state": {"method": "r²SCAN", "program": "dft", "energy_above_hull_meV_per_atom": 36, "magnetic_order": "ferromagnetic"}, "notes_on_the_results": {"notes": ["By Löwdin's projections, Fe1's d orbitals hold 6.76 electrons, and dxy + dx²−y² − (dxz + dyz)/2 − dz² is +0.07, with z along the axis of Vzz; Fe2's d orbitals hold 6.81 electrons, and dxy + dx²−y² − (dxz + dyz)/2 − dz² is −0.09, with z along the axis of Vzz; Fe3's d orbitals hold 6.83 electrons, and dxy + dx²−y² − (dxz + dyz)/2 − dz² is −0.05, with z along the axis of Vzz. These counts move charge from anions to cations, so they compare only between sites with like neighbours, and to about 0.03 electron. A positive imbalance makes Vzz more positive, but uneven p orbitals, which aren't counted, often outweigh it.", "At Si, a coarser mesh of k-points may change the gradient by up to a quarter, or by 0.04 × 10²¹ V/m² where it is small.", "Where the asymmetry is near 1, Vzz's sign and axis say little.", "The remaining notes are on the crystal's structure and ground state.", "Another structure of this formula, one from Alexandria in space group P-3m1, lies 35 meV per atom below the crystal."]}, "run_times": {"this_property": ["r²SCAN single point with electric field gradients, 2 runs (6 atoms, spin-polarised): 34 s (3,240 k-points) and 2.1 min (6,272 k-points) on 16 vCPUs (AMD EPYC).", "r²SCAN single point (6 atoms, 1,512 k-points, spin-polarised): 45 s on 16 vCPUs (AMD EPYC).", "Together these used 54 vCPU-minutes."]}}